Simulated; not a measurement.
{"formula": "Ca2SiSe4", "space_group": "Pnma", "property": "point defect", "of": {"defect": "interstitial Se"}, "method": {"name": "r²SCAN+rVV10 supercell at one k-point, searched from several starting structures in PBEsol, corrected for its size, and set against HSE06's band edges", "program": "VASP 6.6.1, with our DFT code for the band edges and the permittivity, and pydefect 0.10.1 for the correction"}, "notes": ["Charges from +2 to −2 were calculated, in a supercell of 56 atoms whose images lie 10.7 Å apart. There, at one mean-value k-point, away from Γ, VASP relaxed 16 defect structures with PBEsol, and then, with r²SCAN+rVV10, the best at each charge that the defect held. A relaxation stops, often at its first step in the second functional, once it is predicted to gain under 4 meV more in the first or 8 meV in the second, and that gain is counted. One that runs out of steps may have up to 50 meV left. The size correction (after Kumagai and Oba) uses a static permittivity of 7.8 to 8.6 by axis.", "The remaining notes are on the crystal's structure and ground state.", "The gap in r²SCAN+rVV10 is typically 20 to 30% too narrow, by our tests."], "caution": "The crystal's structure or ground state is in some doubt; see the notes after the results.", "structure": {"cell": {"a": 14.038, "b": 8.527, "c": 6.521}, "sites": [["Ca", "4a", 0, 0, 0], ["Ca", "4c", 0.2275, 0.25, 0.4767], ["Si", "4c", 0.4074, 0.25, 0.9005], ["Se", "4c", 0.0586, 0.25, 0.7297], ["Se", "4c", 0.4085, 0.25, 0.2464], ["Se", "8d", 0.1702, 0.5399, 0.2606]], "relaxed_in": "r²SCAN+rVV10", "starting_structure": "a calculated one from the Materials Project"}, "values": {"host_band_gap_eV": 3.46, "stable_charges": [2, 1, 0, -2], "transition_levels": [{"charges": "+2/+1", "above_valence_band_eV": 0.34, "below_conduction_band_eV": 3.12}, {"charges": "+1/0", "above_valence_band_eV": 0.64, "below_conduction_band_eV": 2.82}, {"charges": "0/-2", "above_valence_band_eV": 2.25, "below_conduction_band_eV": 1.21}], "formation_energy_with_fermi_level_at_valence_band_top_eV": {"+2": -0.07, "+1": 0.27, "0": 0.91, "-1": 3.29, "-2": 5.41}, "formation_energy_with_fermi_level_in_mid_gap_eV": 0.91, "growth_for_these_energies": {"favours_the_defect": "most", "chemical_potentials_from_elements_at_0_K_eV": {"Se": 0.0}, "in_equilibrium_with": ["the phases into which the crystal would decompose, in its place", "elemental Se"]}, "opposite_growth": {"chemical_potentials_from_elements_at_0_K_eV": {"Se": -0.76}, "in_equilibrium_with": ["the phases into which the crystal would decompose, in its place", "elemental Si", "solid SiSe₂ (structure by analogy)"], "adds_to_formation_energy_eV": 0.76}, "unpaired_electrons": {"+2": 0, "+1": 1, "0": 0, "-2": 0}, "capture_of_a_carrier": {"charge_before": -2, "captures": "hole", "zero_phonon_line_eV": 2.12, "relaxation_energy_eV": 0.69, "mean_phonon_energy_meV": 20, "huang_rhys_factor": null, "classical_barrier_to_nonradiative_capture_eV": 0.75, "emission_peak_if_radiative_eV": 1.43, "emission_width_at_300_K_eV": 0.45}}, "ground_state": {"method": "r²SCAN+rVV10", "program": "our DFT code", "energy_above_hull_meV_per_atom": 8, "magnetic_order": "none"}, "notes_on_the_results": {"notes": ["Aligned by the mean electrostatic potential, HSE06's valence-band top lies 0.34 eV below r²SCAN+rVV10's, and its conduction-band bottom 0.28 eV above r²SCAN+rVV10's, whose gap is 2.84 eV with the supercell's settings. Unless it is said below, a deep level stays put while those edges move, so its depth changes by that edge's shift.", "The level (0/−2) takes more than one electron at once (negative U), and there the charge −1 lies 0.13 eV higher.", "At a charge of −2, it has 4 Ca at 2.84 to 3.10 Å, 1 Si at 2.87 Å and 5 Se at 3.08 to 3.40 Å. At a charge of 0, it has 1 Se at 2.37 Å and 2 Ca at 2.80 to 2.89 Å, and one Se atom has moved 0.9 Å away from it. At a charge of +1, with one unpaired electron and 66% of the atoms' spin on two Se, it has 1 Se at 2.33 Å, and one Se atom has moved 0.9 Å away from it. At a charge of +2, it has 2 Se at 2.39 to 2.42 Å, and 2 Se atoms have moved 0.6 to 0.8 Å off their sites.", "These energies put the crystal 8 meV per atom above its competing phases of other formulas, which is within the functional's error, so it is taken as level with them, which narrows the chemical potentials' range or fixes them.", "At a charge of −2 the defect can capture a hole from the valence-band top, which frees 2.12 eV. The atoms then move, by 12.9 amu^½ Å in mass-weighted distance, and give 0.69 eV to phonons, so the emission peaks at 1.43 eV. Of that relaxation, 0.11 eV is the correction for the cell's size, mostly for the ions' polarisation beyond it. The motion and its forces are only those within the cell. By the forces that set off that motion, the phonons' mean energy is 20 meV, and so the Huang–Rhys factor is 34. That makes the band 0.28 eV wide at half its height in the cold, and 0.45 eV at 300 K. The two states' parabolas cross 0.75 eV up, which is the classical barrier to capture without light. Any error in HSE06's gap passes into these energies. This capture is at the level (−1/−2), 2.12 eV above the valence-band top and 1.33 eV below the conduction-band bottom. That isn't among the levels above, since the state at a charge of −1 misses being stable by 0.13 eV where it comes nearest. In that state, with one unpaired electron and 80% of the atoms' spin on two Se, it has 3 Ca at 2.78 to 3.12 Å and 2 Se at 2.87 to 3.12 Å, and one Se atom has moved 0.9 Å away from it. Stiff modes rule the phonons' mean energy, and far softer ones the atoms' motion, so that Huang–Rhys factor can't be trusted. In our tests in GaN, this method's emission peaks were 0.15 to 0.9 eV too low.", "With the Fermi level less than 0.04 eV above the valence-band top, or less than 0.75 eV below the conduction-band bottom, its energy is below zero, so it would form until it had pushed the Fermi level back.", "Each charge's spin was chosen at a k-point that splits degenerate levels, and in PBEsol unless another came close there, so a higher one may be the true one. Only its likeliest places were calculated, so a lower one may have been missed. Only the nearest neighbours are listed, so longer bonds may be left out. HSE06 often makes so wide a gap too narrow, by a few tenths of an eV or, in the widest, by over 2 eV, so levels may lie further from one edge or both than is given, and one just inside the true gap may be missed. The edges' error also passes into the formation energies of charged states, and of those with a shallow or localised carrier.", "The remaining notes are on the crystal's structure and ground state.", "Learned potentials relaxed some other structures of this formula and put them higher, and DFT didn't calculate them, so one may still be lower."], "on_the_method": {"known_error": "This sort of defect wasn't checked systematically, but donors' levels deeper than 0.1 eV were 0.4 eV from measured ones on average, and anion vacancies' 0.6 eV; formation energies were 0.5 eV off for Schottky and Frenkel pairs, nearly all in halides, and a like calculation of neutral oxygen vacancies was 0.8 eV off."}}, "run_times": {"this_property": ["Our DFT code, r²SCAN single point (28 atoms, 12 k-points): 21 s on 4 vCPUs (AMD EPYC).", "Our DFT code, r²SCAN single point (28 atoms, 48 k-points): 18 s on 16 vCPUs (AMD EPYC).", "Our DFT code, r²SCAN single point with band energies, 3 runs (28 atoms, 12 k-points): from 12 s (bands at 12 k-points) to 42 s (bands at 80 k-points) on 16 vCPUs (AMD EPYC), summing to 78 s.", "Our DFT code, HSE06 single point with band energies (28 atoms, 18 k-points, bands at 3 k-points): 4.7 min on 32 vCPUs (AMD EPYC).", "Our DFT code, r²SCAN single point with band energies (28 atoms, 30 k-points, bands at 4 k-points): 15 s on 16 vCPUs (AMD EPYC).", "Our DFT code, r²SCAN DFPT Γ-point phonons, permittivity and Born charges with their ground state (28 atoms, 24 k-points, further k-points of its own for the field's response): 3.1 min on 16 vCPUs (AMD EPYC).", "pydefect, finite-size charge corrections, 17 runs: 3 s each on 4 vCPUs (AMD EPYC), summing to 51 s.", "Its runs, timed or not, include those on the perfect crystal, and any on an element, but not those behind its hull of competing phases."]}}